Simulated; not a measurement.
{"material": "Fm-3m NiSi₂(110) on Fm-3m YSe(100)", "family": "joints between two conductors", "design": {"substrate": "YSe", "film": "NiSi2", "fit": 1}, "method": "One abrupt interface between two stoichiometric slabs in vacuum, at 0 K, with the film strained to the substrate. Indices are on the axes of each space group's standard setting. Each crystal was relaxed beforehand in r²SCAN+rVV10 in VASP. The learned potential PET-MAD ranked its faces and endings, and with D3 chose the arrangement, and but for magnetic metals and some other magnets set the film's thinning and inner displacements and each slab's far face, which DFT holds as they are. r²SCAN+rVV10 in our DFT code (PAW, 480 eV, dipole correction) relaxed up to 6 Å on each side of the interface, and the same atoms of each slab alone, for up to three pairs of endings. The values are those of the pair with the highest work of separation less the cost of its two cuts, which is the potential's less what the bare slabs gain in DFT.", "check_against_measurements": {"summary": "The works were compared with published values for 30 pairs. The 6 pairs of solid elements, whose values rest on estimated surface energies, were 0.27 J/m² off (root mean square), but the 24 of a metal on a carbide, nitride or boride, mostly measured as liquid drops and then raised by 28% (the median by which the solid metals' calculated surface energies exceed their liquids' measured surface tensions), were 1.3 J/m² too high on average, and their differences hardly beat predicting none (1.15 against 1.26 J/m²). The work functions of 41 faces, nearly all of elements, were 0.31 eV off, and 0.11 eV too low on average. Works between other compounds, and the distance, are unchecked. About a fifth of the library was added after this comparison: most of its magnets, ordered alloys and semimetals, every crystal of over 24 atoms, and those with Pr, Nd or a noble gas.", "properties": {"work of separation": {"bar": "missed, with an error in a change of 1.18 J/m², against a bar of 0.45 and 1.44 for predicting no change", "least_change_taken_as_resolved": "1.45 J/m²"}, "contact potential": {"bar": "missed, with an error in a change of 0.41 eV, against a bar of 0.30 and 0.82 for predicting no change", "least_change_taken_as_resolved": "0.45 eV"}}}, "warnings": ["Nothing tests how far the two crystals would react in time, or whether this interface could be grown. Other faces, endings or oxygen contents can give very different values."], "substrate": {"formula": "YSe", "space_group": "Fm-3m", "lattice_lengths_A": [5.742, 5.742, 5.742], "face": "(100)", "cells_in_the_ending": 1, "outer_planes_before_relaxing": "YSe, YSe at 2.9 Å", "on_the_relaxed_bare_face": "each element's outermost atom lies at a depth of 0.0 Å for Se and 0.5 Å for Y", "bare_work_function_eV": 2.74}, "film": {"formula": "NiSi2", "space_group": "Fm-3m", "lattice_lengths_A": [5.375, 5.375, 5.375], "face": "(110)", "cells_in_the_ending": 1, "outer_planes_before_relaxing": "NiSi₂, NiSi₂ at 1.9 Å", "on_the_relaxed_bare_face": "each element's outermost atom lies at a depth of 0.0 Å for Si and 0.1 Å for Ni", "note": "The lattice lengths are the unstrained crystal's, and the bare levels the strained film's.", "bare_work_function_eV": 4.64}, "fit": "5 cells of NiSi₂(110) on 6 of YSe(100), with [1-11] along [01-3], in 98.9 Å² and 165 atoms; the film is strained by +1.4% and −4.5% in the plane and +1.4% along its normal", "values": {"work_of_separation_J_per_m2": 1.7, "shortest_distance_across_A": 2.68, "contact_potential_eV": 1.9}, "standard_errors": {}, "definitions": {"work_of_separation_J_per_m2": "The energy to part the interface into two relaxed slabs, with the film still strained.", "shortest_distance_across_A": "The shortest distance between an atom of the substrate and one of the film.", "contact_potential_eV": "The film's work function less the substrate's, on the bare faces that join."}, "search": ["the learned potential PET-MAD, with D3's dispersion, relaxed 32 placings, and has a work of separation of 1.71 J/m² for this one", "YSe ends, before relaxing and in one cell of its face, in YSe, YSe at 2.9 Å", "NiSi₂ ends, before relaxing and in one cell of its face, in NiSi₂, NiSi₂ at 1.9 Å"], "other_endings": [], "bonding": "shortest distance across 2.68 Å (Ni–Y, the film's atom first); contacts within 1.17 times their covalent radii and 0.7 Å of both atoms' shortest: Ni–Y 6.1 per nm² at 2.68–3.37 Å, Si–Y 12.1 per nm² at 2.75–3.20 Å", "structure": {"cell_A": [[4.06, 8.12, 0.0], [-8.12, 8.12, 0.0], [0.0, 0.0, 40.32]], "symbols": "Y Se Y Se Y Se Y Se Y Se Y Se Y Se Y Se Y Se Y Se Y Se Y Se Y Se Y Se Y Se Y Se Y Se Y Se Y Se Y Se Y Se Y Se Y Se Y Se Y Se Y Se Y Se Y Se Y Se Y Se Ni Si Si Ni Si Si Ni Si Si Ni Si Si Ni Si Si Ni Si Si Ni Si Si Ni Si Si Ni Si Si Ni Si Si Ni Si Si Ni Si Si Ni Si Si Ni Si Si Ni Si Si Ni Si Si Ni Si Si Ni Si Si Ni Si Si Ni Si Si Ni Si Si Ni Si Si Ni Si Si Ni Si Si Ni Si Si Ni Si Si Ni Si Si Ni Si Si Ni Si Si Ni Si Si Ni Si Si Ni Si Si Ni Si Si Ni Si Si Ni Si Si", "substrate_atoms": 60, "positions_from_the_learned_potential_A": [[-0.0, 12.18, 7.36], [-2.03, 6.09, 6.97], [-2.03, 6.08, 9.94], [-0.0, 12.18, 10.09], [-4.06, 4.06, 12.88], [-2.03, 6.09, 12.88], [-2.04, 6.1, 15.69], [-4.06, 4.07, 15.85], [-4.1, 4.14, 19.19], [-2.07, 6.13, 18.51], [-4.06, 8.12, 7.36], [-2.03, 10.15, 6.97], [-2.03, 10.14, 9.94], [-4.06, 8.12, 10.09], [-4.06, 8.12, 12.88], [-2.03, 10.15, 12.88], [-2.02, 10.15, 15.69], [-4.06, 8.13, 15.81], [-4.08, 8.3, 19.65], [-1.95, 10.14, 18.51], [-4.06, 12.18, 7.36], [-2.03, 14.21, 6.97], [-2.03, 14.2, 9.94], [-4.06, 12.18, 10.09], [-4.06, 12.18, 12.88], [-6.09, 6.09, 12.88], [-6.09, 6.1, 15.69], [-4.05, 12.18, 15.86], [-3.98, 12.11, 19.27], [-6.07, 6.14, 18.52], [-4.06, 16.24, 7.36], [-6.09, 10.15, 6.97], [-6.09, 10.14, 9.94], [-4.06, 16.23, 10.09], [0.0, 0.0, 12.88], [-6.09, 10.15, 12.88], [-6.09, 10.15, 15.69], [4.05, 8.12, 15.84], [-4.04, 16.17, 19.38], [-6.12, 10.15, 18.51], [-0.0, 4.06, 7.36], [2.03, 6.09, 6.97], [2.03, 6.08, 9.94], [-0.0, 4.06, 10.09], [0.0, 4.06, 12.88], [2.03, 6.09, 12.88], [2.03, 6.08, 15.7], [-0.01, 4.06, 15.85], [-0.03, 4.05, 19.16], [2.02, 6.04, 18.54], [-0.0, 8.12, 7.36], [2.03, 10.15, 6.97], [2.03, 10.14, 9.94], [-0.0, 8.12, 10.09], [0.0, 8.12, 12.88], [-2.03, 2.03, 12.88], [2.02, 10.15, 15.68], [0.0, 8.11, 15.84], [-0.03, 8.07, 19.27], [2.0, 10.13, 18.51], [-0.53, 1.33, 33.25], [1.24, 9.97, 33.35], [-3.92, 4.06, 33.35], [0.69, 11.07, 31.28], [-2.37, 5.02, 31.44], [-1.12, 2.51, 31.44], [-0.53, 1.33, 29.47], [1.28, 9.88, 29.47], [-3.97, 4.14, 29.47], [0.69, 11.07, 27.57], [-2.38, 5.02, 27.57], [-1.12, 2.5, 27.57], [-0.53, 1.33, 25.67], [1.29, 9.87, 25.68], [-3.97, 4.14, 25.67], [0.7, 11.06, 23.84], [-2.37, 5.03, 23.72], [-1.11, 2.52, 23.72], [-0.49, 1.36, 21.88], [1.26, 9.96, 21.76], [-3.95, 4.07, 21.93], [-2.97, 6.2, 33.25], [-5.26, 6.72, 33.35], [-6.36, 8.93, 33.35], [-5.81, 7.82, 31.28], [-4.81, 9.89, 31.44], [-3.56, 7.39, 31.44], [-2.97, 6.2, 29.47], [-5.21, 6.63, 29.47], [-6.41, 9.02, 29.47], [-5.81, 7.82, 27.57], [-4.82, 9.89, 27.57], [-3.56, 7.38, 27.57], [-2.97, 6.2, 25.67], [-5.22, 6.63, 25.66], [-6.4, 9.01, 25.66], [-5.83, 7.82, 23.81], [-4.81, 9.89, 23.71], [-3.57, 7.37, 23.73], [-3.03, 6.18, 21.89], [-5.27, 6.64, 21.82], [-6.35, 8.97, 21.76], [-5.4, 11.07, 33.25], [0.43, 3.48, 33.35], [-0.67, 5.68, 33.35], [-0.12, 4.58, 31.28], [0.87, 6.64, 31.44], [-5.99, 12.26, 31.44], [-5.4, 11.07, 29.47], [0.47, 3.38, 29.47], [-0.72, 5.77, 29.47], [-0.13, 4.57, 27.57], [0.87, 6.64, 27.57], [-5.99, 12.25, 27.57], [-5.41, 11.07, 25.67], [0.47, 3.4, 25.66], [-0.72, 5.76, 25.66], [-0.12, 4.6, 23.79], [0.86, 6.65, 23.73], [-5.98, 12.26, 23.72], [-5.36, 11.1, 21.87], [0.5, 3.43, 21.86], [-0.71, 5.72, 21.72], [0.28, 7.83, 33.25], [-2.01, 8.35, 33.35], [-3.11, 10.55, 33.35], [-2.56, 9.45, 31.28], [-1.56, 11.51, 31.44], [-0.31, 9.01, 31.44], [0.28, 7.82, 29.47], [-1.96, 8.25, 29.47], [-3.16, 10.64, 29.47], [-2.56, 9.44, 27.57], [-1.57, 11.51, 27.57], [-0.31, 9.0, 27.57], [0.28, 7.82, 25.69], [-1.97, 8.25, 25.66], [-3.16, 10.62, 25.66], [-2.56, 9.43, 23.79], [-1.57, 11.5, 23.73], [-0.31, 9.01, 23.75], [0.27, 7.86, 21.93], [-2.0, 8.25, 21.78], [-3.13, 10.52, 21.75], [-2.15, 12.7, 33.25], [-4.44, 13.22, 33.35], [2.57, 7.3, 33.35], [-5.0, 14.32, 31.28], [0.06, 0.14, 31.44], [-2.75, 13.88, 31.44], [-2.16, 12.69, 29.47], [-4.4, 13.12, 29.47], [2.53, 7.39, 29.47], [-5.0, 14.32, 27.57], [0.06, 0.15, 27.57], [-2.74, 13.87, 27.57], [-2.16, 12.69, 25.67], [-4.41, 13.14, 25.66], [2.53, 7.39, 25.66], [-5.0, 14.33, 23.79], [0.05, 0.17, 23.72], [-2.74, 13.85, 23.7], [-2.16, 12.62, 21.85], [-4.42, 13.28, 21.8], [2.52, 7.43, 21.81]], "relaxed_positions_A": [[-0.0, 12.18, 7.36], [-2.03, 6.09, 6.97], [-2.03, 6.08, 9.94], [-0.0, 12.18, 10.09], [-4.06, 4.06, 12.88], [-2.03, 6.09, 12.88], [-2.05, 6.1, 15.74], [-4.08, 4.07, 15.85], [-4.17, 4.18, 19.2], [-2.12, 6.16, 18.54], [-4.06, 8.12, 7.36], [-2.03, 10.15, 6.97], [-2.03, 10.14, 9.94], [-4.06, 8.12, 10.09], [-4.06, 8.12, 12.88], [-2.03, 10.15, 12.88], [-2.04, 10.15, 15.74], [-4.07, 8.14, 15.8], [-4.1, 8.3, 19.68], [-1.98, 10.14, 18.55], [-4.06, 12.18, 7.36], [-2.03, 14.21, 6.97], [-2.03, 14.2, 9.94], [-4.06, 12.18, 10.09], [-4.06, 12.18, 12.88], [-6.09, 6.09, 12.88], [-6.1, 6.11, 15.74], [-4.06, 12.19, 15.85], [-3.99, 12.12, 19.32], [-6.12, 6.19, 18.54], [-4.06, 16.24, 7.36], [-6.09, 10.15, 6.97], [-6.09, 10.14, 9.94], [-4.06, 16.23, 10.09], [0.0, 0.0, 12.88], [-6.09, 10.15, 12.88], [-6.1, 10.16, 15.75], [4.04, 8.13, 15.83], [-4.08, 16.24, 19.36], [-6.14, 10.17, 18.55], [-0.0, 4.06, 7.36], [2.03, 6.09, 6.97], [2.03, 6.08, 9.94], [-0.0, 4.06, 10.09], [0.0, 4.06, 12.88], [2.03, 6.09, 12.88], [2.02, 6.09, 15.76], [-0.02, 4.07, 15.85], [-0.07, 4.08, 19.18], [2.0, 6.05, 18.58], [-0.0, 8.12, 7.36], [2.03, 10.15, 6.97], [2.03, 10.14, 9.94], [-0.0, 8.12, 10.09], [0.0, 8.12, 12.88], [-2.03, 2.03, 12.88], [2.01, 10.16, 15.74], [-0.01, 8.12, 15.84], [-0.03, 8.07, 19.3], [1.98, 10.16, 18.55], [-0.51, 1.32, 33.3], [1.26, 9.97, 33.4], [-3.9, 4.05, 33.4], [0.71, 11.06, 31.33], [-2.35, 5.01, 31.48], [-1.1, 2.51, 31.48], [-0.51, 1.32, 29.51], [1.3, 9.87, 29.51], [-3.95, 4.14, 29.51], [0.71, 11.06, 27.61], [-2.36, 5.01, 27.61], [-1.1, 2.5, 27.61], [-0.51, 1.32, 25.73], [1.31, 9.87, 25.72], [-3.95, 4.12, 25.7], [0.72, 11.05, 23.87], [-2.34, 5.02, 23.76], [-1.09, 2.49, 23.76], [-0.48, 1.35, 21.91], [1.28, 9.93, 21.8], [-3.91, 4.03, 21.94], [-2.94, 6.19, 33.3], [-5.23, 6.72, 33.4], [-6.34, 8.92, 33.4], [-5.79, 7.82, 31.33], [-4.79, 9.88, 31.48], [-3.54, 7.38, 31.48], [-2.95, 6.19, 29.51], [-5.19, 6.62, 29.51], [-6.39, 9.01, 29.51], [-5.79, 7.81, 27.61], [-4.79, 9.88, 27.61], [-3.54, 7.37, 27.61], [-2.95, 6.19, 25.72], [-5.2, 6.63, 25.69], [-6.38, 8.99, 25.69], [-5.81, 7.8, 23.82], [-4.79, 9.89, 23.73], [-3.55, 7.34, 23.75], [-2.97, 6.15, 21.93], [-5.22, 6.6, 21.84], [-6.34, 8.93, 21.76], [-5.38, 11.07, 33.3], [0.45, 3.47, 33.4], [-0.65, 5.67, 33.4], [-0.1, 4.57, 31.33], [0.9, 6.63, 31.48], [-5.97, 12.25, 31.48], [-5.38, 11.06, 29.51], [0.49, 3.37, 29.51], [-0.7, 5.76, 29.51], [-0.11, 4.57, 27.61], [0.89, 6.63, 27.61], [-5.97, 12.24, 27.61], [-5.38, 11.06, 25.71], [0.49, 3.39, 25.69], [-0.7, 5.75, 25.7], [-0.09, 4.59, 23.82], [0.88, 6.66, 23.75], [-5.96, 12.23, 23.74], [-5.35, 11.07, 21.91], [0.51, 3.42, 21.88], [-0.66, 5.7, 21.74], [0.3, 7.82, 33.3], [-1.99, 8.34, 33.4], [-3.09, 10.55, 33.4], [-2.54, 9.44, 31.33], [-1.54, 11.5, 31.48], [-0.29, 9.0, 31.48], [0.3, 7.81, 29.51], [-1.94, 8.25, 29.51], [-3.14, 10.63, 29.51], [-2.54, 9.44, 27.61], [-1.55, 11.51, 27.61], [-0.29, 8.99, 27.61], [0.3, 7.81, 25.73], [-1.94, 8.26, 25.69], [-3.14, 10.61, 25.68], [-2.54, 9.42, 23.81], [-1.55, 11.5, 23.77], [-0.29, 8.98, 23.78], [0.28, 7.85, 21.95], [-1.98, 8.26, 21.77], [-3.12, 10.52, 21.77], [-2.13, 12.69, 33.3], [-4.42, 13.21, 33.4], [2.59, 7.3, 33.4], [-4.97, 14.31, 31.33], [0.08, 0.14, 31.48], [-2.72, 13.87, 31.48], [-2.14, 12.69, 29.51], [-4.38, 13.12, 29.51], [2.55, 7.38, 29.51], [-4.98, 14.31, 27.61], [0.08, 0.14, 27.61], [-2.72, 13.86, 27.61], [-2.14, 12.68, 25.72], [-4.38, 13.14, 25.68], [2.55, 7.37, 25.69], [-4.98, 14.33, 23.8], [0.08, 0.18, 23.75], [-2.73, 13.82, 23.72], [-2.12, 12.6, 21.89], [-4.39, 13.25, 21.83], [2.52, 7.4, 21.79]], "largest_force_eV_per_A": 0.032}, "run_times": ["structure search with the learned potential PET-MAD and D3 (165 atoms): 198 s on 16 vCPUs (AMD EPYC).", "r²SCAN+rVV10 relaxation of a slab in our DFT code, 3 runs (60 to 165 atoms): 76 to 492 s each on 16 vCPUs (AMD EPYC).", "r²SCAN+rVV10 single point of a slab in our DFT code, 3 runs (60 to 165 atoms): 62 to 490 s each on 16 vCPUs (AMD EPYC, Intel Xeon)."]}